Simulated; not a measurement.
{"formula": "AlTi4N3", "space_group": "P6_3/mmc", "property": "the bulk modulus, at the volume where the RPA's energy is least", "method": {"name": "the RPA on the bulk modulus, starting from the crystal as relaxed in r²SCAN", "program": "VASP 6.6.1; our DFT code", "by_quantity": ["bulk modulus: RPA"], "in_general": "Exact exchange plus correlation in the random-phase approximation (RPA), on r²SCAN's orbitals (usually PBEsol's with Na), at five volumes, without vibrations. The ground state's method gives the curve's shape. Against measurements listed by Goldzak et al. (2022) and Levämäki et al. (2014), it missed on average by 2% for seven simple insulators, 4% for ten nonmagnetic transition metals and 7% for five soft metals. r²SCAN missed by 3, 8 and 6%. VASP gives the exchange and correlation energies, or our DFT code for a soft metal, and the other repeats them only in a separate check. Our own scripts choose the cells, combine and extrapolate the runs, and fit the curve.", "caveats": ["The error is judged from the energies' scatter and their changes with the settings, and from the error of the volume, on which a modulus depends steeply. It leaves out the RPA's own error."]}, "notes": ["VASP calculated the energy by the RPA, with exact exchange, on r²SCAN's orbitals, at 9.21, 10.18, 11.25, 12.43 and 13.74 Å³ per atom. The cell's shape changes as it does under a slight pressure in r²SCAN. At each volume, r²SCAN relaxed the atoms.", "The exact exchange has a correction for the frozen outer core of Al, from separate runs with and without those shells in the valence.", "The error is judged from the energies' scatter and their changes with the settings, and from the error of the volume, on which a modulus depends steeply. It leaves out the RPA's own error. The calculations went as far as 36 k-points, with reduced cutoffs on the finest mesh."], "values": {"bulk_modulus_by_the_RPA_in_GPa": 206}, "structure": {"cell": {"a": 2.98, "c": 23.405}, "sites": [["Al", "2c", "1/3", "2/3", 0.25], ["Ti", "4e", 0, 0, 0.1544], ["Ti", "4f", "1/3", "2/3", 0.0539], ["N", "2a", 0, 0, 0], ["N", "4f", "1/3", "2/3", 0.6052]], "relaxed_in": "r²SCAN", "starting_structure": "a measured one from the Crystallography Open Database"}, "notes_on_the_results": {"notes": ["Bulk modulus by the RPA: 206 ± 16 GPa, at zero pressure and without vibrations. That is at 11.32 Å³ per atom, where its energy is least.", "From the same cells r²SCAN gives 212 GPa, at its own 11.25 Å³ per atom. The two methods' own moduli differ by no more than the error, so this doesn't settle which is the larger.", "At those volumes the RPA's energy lies 362, 86, 0, 63 and 228 meV per atom above the lowest of them, and r²SCAN's figures are 346, 80, 0, 69 and 251.", "r²SCAN's curve is scaled and tilted to fit the RPA's energies, which scatter about it by 3.5 meV per atom. The symmetry is kept, so nothing here tests whether the crystal is stable."], "on_the_method": {"uncertainty_of_the_calculation": {"bulk modulus": "15 GPa"}}}, "run_times": {"this_calculation": ["Our DFT code, r²SCAN relaxation in a fixed cell, 7 runs (16 atoms, 867 k-points): from 23 s (4 steps) to 43 s (6 steps) on 16 vCPUs (AMD EPYC), summing to 4.0 min."]}}